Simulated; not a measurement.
{"formula": "C11H18N8O3", "space_group": "Pmn2_1", "property": "orbital make-up of the electronic states", "method": {"name": "r²SCAN+rVV10, with Löwdin's projections of the states", "program": "our DFT code", "known_error": "In our tests on 61 crystals, our DFT code and VASP agreed within 0.05 eV on a centre and 1 point on a share nine times in ten, but another choice of orbitals often changes a share by 10 to 60% of itself, and typically moves a centre by 0.1 eV, or by 0.3 for an early metal's d and 0.7 for a metal's p."}, "notes": ["Our DFT code projects the states on free atoms' orbitals, made orthogonal by Löwdin's method, and our own script averages over energy, so counts and shares are approximate.", "A shell's centre is the mean energy of the middle 80% of its filled states, over all its element's atoms, and its marks are the means around their 10% and 90% points. Its count includes its share of the bonds, so a formally empty shell has one too.", "Energies are from the valence-band top, and states are counted down to −12 eV. A shell may have gaps between its marks, so its centre is a mean and needn't be a level. Weight in a distant band can pull a mark far out, and the centre too.", "The shares of the highest filled and the lowest empty state are means over any states that are degenerate with them. Those within 0.3 eV can differ, since a flatter band nearby can outweigh that state.", "The rest of the states lies in shells that aren't named, such as most elements' outer s, or in no orbital, as between the atoms.", "The remaining notes are on the crystal's structure and ground state.", "In a crystal of molecules, the gap in r²SCAN+rVV10 was typically 35 to 45% narrower than by G₀W₀ in our tests."], "caution": "Some of these results are doubtful; see the notes after them.", "structure": {"cell": {"a": 9.45, "b": 8.804, "c": 8.684}, "sites": [["C", "2a", 0, 0.0544, 0], ["C", "2a", 0, 0.0529, 0.1773], ["C", "2a", 0, 0.2087, 0.2529], ["C", "2a", 0, 0.2701, 0.7494], ["C", "2a", 0, 0.6542, 0.2763], ["C", "2a", 0, 0.8599, 0.771], ["C", "2a", 0, 0.8859, 0.9438], ["C", "4b", 0.1193, 0.5533, 0.0726], ["C", "4b", 0.134, 0.1259, 0.9388], ["H", "2a", 0, 0.1968, 0.3779], ["H", "2a", 0, 0.7376, 0.749], ["H", "4b", 0.0913, 0.7707, 0.451], ["H", "4b", 0.0938, 0.9073, 0.7156], ["H", "4b", 0.0931, -0.0113, 0.2136], ["H", "4b", 0.0939, 0.2741, 0.221], ["H", "4b", 0.0936, 0.8345, 0.9961], ["H", "4b", 0.1654, 0.443, 0.5535], ["H", "4b", 0.2162, 0.2675, 0.7697], ["H", "4b", 0.245, 0.4821, 0.8955], ["O", "2a", 0, 0.3595, 0.6411], ["O", "4b", 0.2497, 0.0982, 0.9949], ["N", "2a", 0, 0.515, 0.999], ["N", "2a", 0, 0.7215, 0.4144], ["N", "4b", 0.1236, 0.2178, 0.8119], ["N", "4b", 0.1261, 0.622, 0.2119], ["N", "4b", 0.2426, 0.5221, 1.0044]], "relaxed_in": "r²SCAN+rVV10", "starting_structure": "a measured one from the Crystallography Open Database"}, "values": {"filled_shells": {"C 2p": {"electrons_per_atom": 2.4, "centre_eV": -4.99, "lower_mark_eV": -9.5, "upper_mark_eV": -2.2}, "H 1s": {"electrons_per_atom": 0.6, "centre_eV": -5.48, "lower_mark_eV": -10.1, "upper_mark_eV": -2.3}, "O 2p": {"electrons_per_atom": 4.6, "centre_eV": -3.31, "lower_mark_eV": -6.7, "upper_mark_eV": -0.8}, "N 2p": {"electrons_per_atom": 4.0, "centre_eV": -4.54, "lower_mark_eV": -10.3, "upper_mark_eV": -0.3}}, "shares_within_0.3_eV_of_the_valence_band_top_percent": {"N 2p": 95, "O 2p": 2, "C 2p": 1, "the rest": 2}, "shares_within_0.3_eV_of_the_conduction_band_bottom_percent": {"C 2p": 61, "O 2p": 32, "H 1s": 1, "the rest": 6}, "shares_of_the_highest_filled_state_percent": {"N 2p": 97, "C 2p": 1, "O 2p": 1, "the rest": 2}, "shares_of_the_lowest_empty_state_percent": {"C 2p": 61, "O 2p": 32, "H 1s": 1, "the rest": 6}}, "ground_state": {"method": "r²SCAN+rVV10", "program": "our DFT code", "energy_above_hull_meV_per_atom": 86, "magnetic_order": "none"}, "notes_on_the_results": {"notes": ["What a shell has below the lowest energy that is counted, as in the 2s bands of N, O and F, is left out, so its count can be short. That limit may run through a band here, so the marks and centres of H 1s and N 2p may depend on it."]}, "run_times": {"this_property": ["Our DFT code, r²SCAN+rVV10 single point with density of states (80 atoms, 3×3×3 k-mesh, 294-point k-mesh for the density of states): 7.6 min on 16 vCPUs (Intel Xeon)."]}}